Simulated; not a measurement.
{"formula": "Ag3SbCl2F6", "space_group": "C2/m", "property": "relaxed structure and formation energy", "method": {"name": "r²SCAN", "program": "dft", "known_error": "On oxides and halides in our tests, it missed measured formation enthalpies by 0.07 eV per atom and volumes by 1% on average. Its competing phases and elements may have used any of our builds. Put on one zero, their energies agreed within 0.13 meV per atom in nine of ten, but about one magnetic run in fifty ended in another state."}, "notes": ["The values with spin–orbit coupling rest on a further run, with no atom moved. All the others leave it out.", "The hull is built from a list of measured and predicted phases of these elements, in the same method. Most of those were relaxed by a learned potential and then loosely by DFT, which in a few left the potential's cell as it was.", "In our tests the cohesive energies of 22 transition metals missed by 0.4 eV per atom on average, and a compound carries its elements' errors in proportion.", "A label such as Ag1 counts that element's sites, in the structure's order.", "The formation energy is relative to fcc Ag, rhombohedral Sb, Cl₂ molecules and F₂ molecules.", "Our list of phases has no other structure of this formula, so none was compared.", "r²SCAN puts Cu's and Ag's filled d levels too high, so such a compound's gap is typically 1 to 2 eV too narrow, and can close."], "values": {"formation_energy_eV_per_atom": -1.687, "energy_above_hull_meV_per_atom": 11, "cohesive_energy_eV_per_atom": 3.27, "band_gap_eV": 1.9, "gap_is_direct": true, "least_direct_gap_eV": 1.9, "density_g_per_cm3": 4.76, "volume_Å3_per_atom": 18.32, "magnetic_order": "none", "formation_energy_with_spin_orbit_eV_per_atom": -1.68, "band_gap_with_spin_orbit_eV": 1.86, "least_direct_gap_with_spin_orbit_eV": 1.86, "dimensions_of_bonding": 3, "is_polar": false, "nearest_neighbours_Å": {"Sb–F": 1.9, "Ag–Cl": 2.47}, "neighbours": {"Ag1": "2 Cl at 2.52 Å and 4 F at 2.65 Å", "Ag2": "2 Cl at 2.47 Å (180° apart) and 4 F (2 at 2.75 and 2 at 2.82 Å)", "Sb": "6 F at 1.90 Å [SbF₆ octahedron]", "Cl": "3 Ag (2 at 2.47 and 1 at 2.52 Å)", "F1": "1 Sb at 1.90 Å and 2 Ag at 2.75 Å", "F2": "1 Sb at 1.90 Å and 2 Ag at 2.65 and 2.82 Å"}, "shortest_distances_of_other_pairs_Å": {"Ag–Ag": 3.48, "Ag–Sb": 3.8}, "lowest_mixture_of_other_formulas": [{"formula": "AgSbF6", "space_group": "Ia-3", "share_of_atoms": 0.667, "formation_energy_eV_per_atom": -2.225, "structure_is_from": "the Materials Project"}, {"formula": "AgCl", "space_group": "Fm-3m", "share_of_atoms": 0.333, "formation_energy_eV_per_atom": -0.642, "structure_is_from": "the Materials Project"}], "energy_above_that_mixture_meV_per_atom": 11}, "structure": {"cell": {"a": 13.509, "b": 6.952, "c": 4.694, "beta": 93.95}, "sites": [["Ag", "2a", 0, 0, 0], ["Ag", "4f", 0.25, 0.25, 0.5], ["Sb", "2d", 0, 0.5, 0.5], ["Cl", "4i", 0.1814, 0, 0.1702], ["F", "4i", 0.3912, 0, 0.7342], ["F", "8j", 0.0643, 0.3042, 0.7266]], "relaxed_in": "r²SCAN", "before_relaxation": {"source": "a calculated one from the Alexandria database", "space_group": "C2/m", "cell": {"a": 13.969, "b": 7.159, "c": 5.027, "beta": 100.08}, "sites": [["Ag", "2a", 0, 0, 0], ["Ag", "4f", 0.25, 0.25, 0.5], ["Sb", "2d", 0, 0.5, 0.5], ["Cl", "4i", 0.1775, 0, 0.194], ["F", "4i", 0.3985, 0, 0.7149], ["F", "8j", 0.0687, 0.3074, 0.7235]]}}, "notes_on_the_results": {"notes": ["DFT reaches this structure both by itself and after a learned potential has taken the relaxation's first steps. No distortion of lower symmetry was looked for, except any that an order of spins or orbitals brings, so the crystal may be unstable against one.", "Through its 2 Cl and 4 F, Ag1 shares corners with 8 Ag (Ag–Cl/F–Ag 114 to 121°) and 4 Sb. Through its 2 Cl and 4 F, Ag2 shares edges with 2 Ag and 2 Sb, and corners with 4 Ag (Ag–Cl/F–Ag 114 to 121°). Through its 6 F, Sb shares edges with 4 Ag, and corners with 4 Ag.", "No moments survive from a start with parallel spins.", "The band gap is direct, at Γ."]}, "run_times": {"relaxation_and_ground_state": ["The learned potential PET-MAD, first guess at the structure, which DFT may not use (12 atoms): 10 s on 4 vCPUs (AMD EPYC).", "r²SCAN single point, 3 runs (12 atoms): from 8 s (30 k-points) to 21 s (48 k-points, spin-polarised) on 4 vCPUs (Intel Xeon), summing to 49 s.", "r²SCAN relaxation, 4 runs (12 atoms): from 9 s (30 k-points, 2 steps) to 34 s (48 k-points, 10 steps) on 4 vCPUs (Intel Xeon), summing to 72 s.", "r²SCAN relaxation (12 atoms, 192 k-points, 2 steps): 16 s on 16 vCPUs (Intel Xeon).", "r²SCAN single point with band energies (12 atoms, 48 k-points, bands at 104 k-points): 13 s on 16 vCPUs (Intel Xeon).", "r²SCAN single point with band energies (12 atoms, 48 k-points, bands at 5 k-points): 14 s on 4 vCPUs (Intel Xeon).", "r²SCAN+SOC single point with band energies (12 atoms, 30 k-points, bands at 9 k-points): 16 s on 16 vCPUs (Intel Xeon).", "Together these used 22 vCPU-minutes."]}}